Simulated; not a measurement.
{"formula": "CsTlSnBr6", "space_group": "P312", "property": "band gap", "method": {"name": "HSE06, without phonons or spin–orbit coupling, but for the values that name the coupling", "program": "dft", "known_error": "In our tests on 31 oxides and halides of Zn, Cd, Ga, In, Ge, Sn or Sb, HSE06's gap was nearly always narrower than the measured one, by 0.55 eV on average."}, "notes": ["HSE06's band edges were sought on its k-mesh, at points where the ground state's bands lie at or near their edges, and where its own levels pointed to a narrower gap. So a place that symmetry doesn't fix is usually taken from those bands, and is only rough.", "The change that spin–orbit coupling makes to the gap is from HSE06 made self-consistent with it.", "In our tests on five halides of Tl or Pb, HSE06's gap with the coupling was 0.4 to 1.0 eV narrower than the measured one.", "Coordinates of k are in the reciprocal axes of the conventional cell."], "values": {"band_gap_eV": 2.58, "gap_type": "indirect", "valence_top_at": "near k = (0.33, 0.33, 0.25)", "conduction_bottom_at": "Γ", "least_direct_gap_eV": 2.75, "least_direct_gap_at": "near k = (0.33, 0.33, 0.34)", "band_gap_with_spin_orbit_eV": 2.51, "least_direct_gap_with_spin_orbit_eV": 2.69}, "structure": {"cell": {"a": 7.997, "c": 6.821}, "sites": [["Cs", "1a", 0, 0, 0], ["Tl", "1d", "1/3", "2/3", 0.5], ["Sn", "1f", "2/3", "1/3", 0.5], ["Br", "6l", 0.4051, 0.0617, 0.7241]], "relaxed_in": "r²SCAN+rVV10", "starting_structure": "a calculated one from the Alexandria database"}, "ground_state": {"method": "r²SCAN+rVV10", "program": "dft", "energy_above_hull_meV_per_atom": 123, "band_gap_eV": 2.0, "band_gap_with_spin_orbit_eV": 1.95, "magnetic_order": "none"}, "run_times": {"this_property": ["HSE06 single point with band energies, 2 runs (9 atoms): 19 s (12 k-points, bands at 3 k-points) and 37 s (36 k-points, bands at 5 k-points) on 16 vCPUs (Intel Xeon).", "HSE06+SOC single point with band energies (9 atoms, 12 k-points, bands at 3 k-points): 3.3 min on 16 vCPUs (Intel Xeon).", "Together these used 68 vCPU-minutes."]}}